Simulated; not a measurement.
{"formula": "Cu2AsSe4", "space_group": "P-42m", "property": "optical response and colour of a metal", "method": {"name": "r²SCAN", "program": "dft", "known_error": "In our tests on 21 metals, its reflectance near 633 nm missed the measured one by 4 percentage points in the median, but by 19 to 28 in copper, TiN and AuAl₂, and in an earlier test by 38 in VN."}, "notes": ["The spectrum is that of independent particles, without local fields or spin–orbit coupling. The free electrons' damping isn't calculated, but taken as 0.1 eV. The transitions between bands are smeared by 0.1 eV, and their lifetimes, which would smooth peaks and dips, are left out.", "A reflectance is a flat surface's at normal incidence, and the colour is that of its mirror reflection in daylight. They and ε are means over polarisations. The film is free-standing and has that mean ε, and the sunlight is AM1.5G. The sphere is far smaller than the wavelength, and a value for a range is a mean over photon energy. The dip is the lowest clear local minimum from 390 to 750 nm, and its place is only rough.", "r²SCAN puts the filled d bands of Cu too high, so any transitions from them begin too low, in a true metal by some tenths of an eV.", "The lowest plasmon is taken as the first energy at which ε₁ rises through zero with an ε₂ under 2, or under 5 if that zero is sharp. The strongest peak of energy loss can lie far higher. Over 8 eV ε₁ often grazes zero, so the plasmon can be many eV wide, and another zero could have counted. Its energy hasn't been tested against measurement."], "structure": {"cell": {"a": 5.563, "c": 5.13}, "sites": [["Cu", "2e", 0.5, 0, 0], ["As", "1b", 0.5, 0.5, 0.5], ["Se", "4n", 0.2402, 0.2402, 0.2595]], "relaxed_in": "r²SCAN", "starting_structure": "a calculated one from the Alexandria database"}, "values": {"unscreened_plasma_energy_of_free_electrons_eV": 2.79, "polarisation_of_plasmon_and_onset": "none, as they are those of the mean ε", "lowest_plasmon_eV": 17.98, "interband_onset_eV": null, "reflectance_percent": {"450 nm": 26, "550 nm": 22, "633 nm": 26, "650 nm": 26}, "permittivity_at_633_nm": {"ε1": 4.2, "ε2": 5.9}, "dip_in_reflectance": {"wavelength_nm": 530, "reflectance_percent": 21}, "interband_ε2": {"0.5 eV": 19, "0.75 eV": 12, "1 eV": 9.9, "1.25 eV": 5.7, "1.5 eV": 6.4, "2 eV": 5.9, "3 eV": 6.3, "5 eV": 5.5}, "colour_CIELAB": {"L*": 56, "a*": 8, "b*": -4, "C*": 9}, "sunlight_absorbed_by_an_opaque_piece_percent": 66, "daylight_through_a_10_nm_film_percent": 60, "width_of_hyperbolic_range_eV": 0.0, "absorption_of_a_small_sphere_in_water_um2_per_um3": {"400 to 700 nm": 14, "700 to 1350 nm": 13}, "mean_interband_ε2_from_800_to_2500_nm": 9.9}, "ground_state": {"method": "r²SCAN", "program": "dft", "energy_above_hull_meV_per_atom": 59, "magnetic_order": "none"}, "notes_on_the_results": {"notes": ["The free electrons' plasma energy is 2.79 eV (2.7 across c and 2.9 along c). The mean ε₁ first rises through zero at 1.23 eV, but with an ε₂ of 6.2 that is too damped to count as a plasmon. The lowest zero that is sharp, or has little loss, is the plasmon at 17.98 eV.", "Up to 8 eV, the mean ε₂ of the transitions between bands has local peaks of 7.3 at 3.6 eV and 8.0 at 6.6 eV. It is already over 1 at 0.3 eV, the lowest energy that is looked at, so no onset is given. A clear window, in which it stays under 1 just above the plasmon, is looked for only where the plasmon lies under 5 eV.", "At 633 nm, depending on the polarisation, it reflects 25% across c and 29% along c, a contrast of 4 points.", "Between 0.5 and 5 eV, a small sphere of it in water absorbs with its most prominent peak at 4.24 eV, where its cross-section for each volume is 37 μm² per μm³ and ε is 1.2 + 5.3i for the polarisation that absorbs most. The sphere's plasmon needs ε₁ near −3.5 and a small ε₂.", "From 7.50 eV to 7.84 eV, ε₁ is negative for one polarisation and positive for another, and that is the widest of several such stretches. But to count as hyperbolic it has to be larger in size than ε₂ in both, and no such range is 0.05 eV wide. Within that stretch it comes nearest at 7.76 eV, where ε is −0.35 + 6.1i across c and 0.37 + 6.3i along c."]}, "run_times": {"this_property": ["r²SCAN single point with independent-particle optics (7 atoms, 360 k-points, 180-point k-mesh for the optics, 105 bands, k·p interpolation between the k-points): 64 s on 4 vCPUs (Intel Xeon)."]}}